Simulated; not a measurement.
{"formula": "K2Ga2Se3", "space_group": "C2/m", "property": "relaxed structure and formation energy", "method": {"name": "r²SCAN+rVV10", "program": "dft"}, "notes": ["A learned potential took the relaxation's first steps, and DFT finished it. No distortion of lower symmetry was looked for, except any that an order of spins or orbitals brings, so the crystal may be unstable against one.", "The hull is built from a list of measured and predicted phases of these elements, in the same method. Most of those were relaxed by a learned potential and then loosely by DFT, which in a few left the potential's cell as it was.", "A label such as K1 counts that element's sites, in the structure's order.", "The formation energy is relative to bcc K, α-Ga and trigonal Se.", "Our list of phases has no other structure of this formula, so none was compared.", "The gap in r²SCAN+rVV10 is typically 20 to 30% too narrow, by our tests."], "values": {"formation_energy_eV_per_atom": -1.085, "energy_above_hull_meV_per_atom": 0, "cohesive_energy_eV_per_atom": 3.37, "band_gap_eV": 1.69, "gap_is_direct": true, "least_direct_gap_eV": 1.69, "density_g_per_cm3": 3.92, "volume_Å3_per_atom": 27.49, "magnetic_order": "none", "dimensions_of_bonding": 3, "is_polar": false, "nearest_neighbours_Å": {"Ga–Ga": 2.43, "Ga–Se": 2.48, "K–Se": 3.18}, "neighbours": {"K1": "6 Se (2 at 3.18 and 4 at 3.31 Å) [KSe₆ octahedron, angles 75 to 105°]", "K2": "6 Se (2 at 3.30 and 4 at 3.36 Å) [KSe₆ octahedron, angles 81 to 99°]", "K3": "6 Se (2 at 3.22, 2 at 3.28 and 2 at 3.32 Å) [KSe₆ octahedron, angles 74 to 109°]", "Ga": "1 Ga at 2.43 Å and 3 Se at 2.48 Å [GaSe₃, with angles of 105°]", "Se1": "2 Ga at 2.48 Å (112° apart) and 4 K (1 at 3.18, 2 at 3.28 and 1 at 3.30 Å)", "Se2": "2 Ga at 2.48 Å (110° apart) and 4 K at 3.22 to 3.36 Å"}, "shortest_distances_of_other_pairs_Å": {"K–K": 3.79}, "lowest_mixture_of_other_formulas": [{"formula": "KGaSe2", "space_group": "C2/c", "share_of_atoms": 0.571, "formation_energy_eV_per_atom": -1.13, "structure_is_from": "Alexandria"}, {"formula": "K3GaSe3", "space_group": "P2_1/c", "share_of_atoms": 0.333, "formation_energy_eV_per_atom": -1.266, "structure_is_from": "the Materials Project"}, {"formula": "Ga", "share_of_atoms": 0.095}], "energy_above_that_mixture_meV_per_atom": -17}, "structure": {"cell": {"a": 7.063, "b": 12.217, "c": 9.221, "beta": 104.64}, "sites": [["K", "2a", 0, 0, 0], ["K", "2d", 0, 0.5, 0.5], ["K", "4g", 0, 0.345, 0], ["Ga", "8j", 0.0446, 0.1683, 0.636], ["Se", "4i", 0.2242, 0, 0.7409], ["Se", "8j", 0.2379, 0.1784, 0.2511]], "relaxed_in": "r²SCAN+rVV10", "before_relaxation": {"source": "a calculated one from the Open Quantum Materials Database", "space_group": "C2/m", "cell": {"a": 7.181, "b": 12.437, "c": 9.391, "beta": 104.9}, "sites": [["K", "2a", 0, 0, 0], ["K", "2d", 0, 0.5, 0.5], ["K", "4g", 0, 0.3392, 0], ["Ga", "8j", 0.0447, 0.1665, 0.6362], ["Se", "4i", 0.2263, 0, 0.7443], ["Se", "8j", 0.2403, 0.1782, 0.2552]]}}, "notes_on_the_results": {"notes": ["Through its 3 Se, Ga shares corners with 3 Ga (Ga–Se–Ga 110 to 112°). That count leaves out K.", "The relaxed crystal is itself among the listed phases, one built by analogy with a form of Na₂Ga₂Se₃.", "No moments survive from a start with parallel spins.", "The band gap is direct, at the zone-boundary point k = (0, 0, 0.5). Here k is in the reciprocal axes of the conventional cell."], "on_the_method": {"known_error": "On compounds with a large volume per atom in our tests, it missed measured formation enthalpies by 0.06 eV per atom and volumes by 1.7% on average. Its competing phases and elements may have used any of our builds. Put on one zero, their energies agreed within 0.13 meV per atom in nine of ten, but about one magnetic run in fifty ended in another state."}}, "run_times": {"relaxation_and_ground_state": ["The learned potential PET-MAD, first guess at the structure, which DFT may not use (14 atoms): 9 s on 4 vCPUs (AMD EPYC).", "r²SCAN+rVV10 single point (14 atoms, 24 k-points, spin-polarised): 18 s on 4 vCPUs (Intel Xeon).", "r²SCAN+rVV10 single point (14 atoms, 96 k-points): 8 s on 16 vCPUs (AMD EPYC).", "r²SCAN+rVV10 relaxation (14 atoms, 24 k-points, 6 steps): 8 s on 16 vCPUs (AMD EPYC).", "r²SCAN+rVV10 single point with band energies (14 atoms, 24 k-points, bands at 49 k-points): 9 s on 16 vCPUs (AMD EPYC).", "r²SCAN+rVV10 single point with band energies (14 atoms, 24 k-points, bands at 6 k-points): 11 s on 4 vCPUs (Intel Xeon).", "Together these used 9.2 vCPU-minutes."]}}